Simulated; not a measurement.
{"formula": "C12H9N3O2S", "space_group": "P-1", "property": "relaxed structure and formation energy", "method": {"name": "r²SCAN+rVV10", "program": "dft", "known_error": "On molecular and organic crystals with hydrogen in our tests, none with a Hubbard U, it put 14 formation energies 0.1 eV per atom below their measured enthalpies, and made volumes 5% too small, on average. Its competing phases and elements may have used any of our builds. Put on one zero, their energies agreed within 0.13 meV per atom in nine of ten, but about one magnetic run in fifty ended in another state."}, "notes": ["The hull is built from a list of measured and predicted phases of these elements, in the same method. Most of those were relaxed by a learned potential and then loosely by DFT, which in a few left the potential's cell as it was.", "The formation energy leaves out zero-point energy, which matters with so much hydrogen.", "The cohesive energy is relative to free atoms, and not to free molecules.", "An organic compound can lie far above the hull and still keep, since its bonds change only over high barriers.", "The groups are judged by their atoms' distances, and leave out bonds to metals.", "A label such as C1 counts that element's sites, in the structure's order.", "The formation energy is relative to graphite, H₂ molecules, O₂ molecules, N₂ molecules and orthorhombic S₈.", "Our list of phases has no other structure of this formula, so none was compared.", "In a crystal of molecules, the gap in r²SCAN+rVV10 was typically 35 to 45% narrower than by G₀W₀ in our tests."], "structure": {"cell": {"a": 7.171, "b": 8.732, "c": 9.579, "alpha": 81.41, "beta": 70.75, "gamma": 67.93}, "sites": [["C", "2i", 0.0035, 0.2032, 0.4983], ["C", "2i", 0.0328, 0.7059, 0.6267], ["C", "2i", 0.0986, 0.7267, 0.3616], ["C", "2i", 0.1559, 0.6943, 0.9679], ["C", "2i", 0.1763, 0.54, 0.6177], ["C", "2i", 0.2365, 0.5664, 0.3487], ["C", "2i", 0.279, 0.471, 0.4746], ["C", "2i", 0.2974, 0.8889, 0.891], ["C", "2i", 0.3072, 0.7451, 0.9825], ["C", "2i", 0.3433, 0.3007, 0.7286], ["C", "2i", 0.4189, 0.3057, 0.4659], ["C", "2i", 0.4502, 0.2198, 0.593], ["H", "2i", 0.0648, 0.8018, 0.2662], ["H", "2i", 0.1135, 0.0773, 0.4887], ["H", "2i", 0.1041, 0.5919, 0.0156], ["H", "2i", 0.3142, 0.5088, 0.2418], ["H", "2i", 0.3688, 0.2362, 0.8305], ["H", "2i", 0.3923, 0.9653, 0.8722], ["H", "2i", 0.4112, 0.6885, 0.0496], ["H", "2i", 0.4443, 0.9072, 0.4081], ["H", "2i", 0.4995, 0.2493, 0.3587], ["O", "2i", 0.2107, 0.3107, 0.1008], ["O", "2i", 0.24, 0.036, 0.2261], ["N", "2i", 0.0648, 0.8068, 0.8723], ["N", "2i", 0.1525, 0.9263, 0.8222], ["N", "2i", 0.2108, 0.4545, 0.7422], ["S", "2i", 0.1145, 0.2034, 0.2008]], "relaxed_in": "r²SCAN+rVV10", "before_relaxation": {"source": "a measured one from the Crystallography Open Database", "space_group": "P-1", "cell": {"a": 7.273, "b": 8.871, "c": 9.709, "alpha": 81.24, "beta": 70.8, "gamma": 67.74}, "sites": [["C", "2i", 0.0058, 0.2048, 0.4948], ["C", "2i", 0.0301, 0.7045, 0.6277], ["C", "2i", 0.097, 0.7274, 0.3662], ["C", "2i", 0.1517, 0.6951, 0.9652], ["C", "2i", 0.1738, 0.5409, 0.6183], ["C", "2i", 0.2334, 0.5703, 0.353], ["C", "2i", 0.2761, 0.4746, 0.4772], ["C", "2i", 0.2888, 0.887, 0.8852], ["C", "2i", 0.2993, 0.7471, 0.9778], ["C", "2i", 0.3423, 0.3053, 0.7275], ["C", "2i", 0.4178, 0.3117, 0.4685], ["C", "2i", 0.45, 0.2271, 0.5929], ["H", "2i", 0.0714, 0.7908, 0.2818], ["H", "2i", 0.1007, 0.0955, 0.4858], ["H", "2i", 0.119, 0.6026, 0.0127], ["H", "2i", 0.3006, 0.5246, 0.2592], ["H", "2i", 0.3682, 0.2453, 0.8132], ["H", "2i", 0.3748, 0.9492, 0.8731], ["H", "2i", 0.39, 0.6991, 0.0365], ["H", "2i", 0.4567, 0.8825, 0.4107], ["H", "2i", 0.4896, 0.2619, 0.3766], ["O", "2i", 0.208, 0.314, 0.1033], ["O", "2i", 0.2417, 0.0436, 0.2259], ["N", "2i", 0.06, 0.8041, 0.8697], ["N", "2i", 0.1467, 0.9224, 0.817], ["N", "2i", 0.2085, 0.4557, 0.7423], ["S", "2i", 0.1155, 0.2073, 0.2011]]}}, "values": {"formation_energy_eV_per_atom": -0.059, "energy_above_hull_meV_per_atom": 300, "cohesive_energy_eV_per_atom": 5.12, "band_gap_eV": 3.16, "gap_is_direct": false, "least_direct_gap_eV": 3.19, "density_g_per_cm3": 1.64, "volume_Å3_per_atom": 9.72, "magnetic_order": "none", "covalent_groups_of_non_metals_per_formula_unit": {"C12H9N3O2S": 1}, "dimensions_of_bonding": 0, "is_polar": false, "nearest_neighbours_Å": {"C–H": 1.08, "C–N": 1.32, "N–N": 1.36, "C–C": 1.37, "O–S": 1.43}, "neighbours": {"C1, C3, C6, C9, C11 and C12": "1 H at 1.08 to 1.09 Å and 2 C at 1.37 to 1.41 Å (C–C–C 105 to 121°)", "C2": "2 C at 1.38 and 1.42 Å (121° apart) and 1 S at 1.76 Å", "C4, C8 and C10": "1 H at 1.08 to 1.09 Å, 1 C at 1.37 to 1.41 Å and 1 N at 1.32 to 1.37 Å (C–C–N 106 to 124°)", "C5": "1 N at 1.35 Å and 2 C at 1.42 and 1.43 Å", "C7": "3 C (2 at 1.41 and 1 at 1.43 Å)", "H1, H2, H3, H4, H5, H6, H7, H8 and H9": "1 C at 1.08 to 1.09 Å", "O1 and O2": "1 S at 1.43 Å", "N1": "1 N at 1.36 Å, 1 C at 1.37 Å (N–N–C 113°) and 1 S at 1.69 Å", "N2": "1 C at 1.32 Å and 1 N at 1.36 Å (C–N–N 104°)", "N3": "2 C at 1.32 and 1.35 Å (118° apart)", "S": "2 O at 1.43 Å (120° apart), 1 N at 1.69 Å and 1 C at 1.76 Å"}, "lowest_mixture_of_other_formulas": [{"formula": "NH4CH2O2N", "space_group": "Ibam", "share_of_atoms": 0.407, "formation_energy_eV_per_atom": -0.731, "structure_is_from": "the Materials Project"}, {"formula": "C", "share_of_atoms": 0.401}, {"formula": "(NH4)2S5", "space_group": "P2_1/c", "share_of_atoms": 0.093, "formation_energy_eV_per_atom": -0.3, "structure_is_from": "the Materials Project"}, {"formula": "(NH4)2S", "space_group": "Fm-3m", "share_of_atoms": 0.068, "formation_energy_eV_per_atom": -0.377, "structure_is_from": "OQMD"}, {"formula": "C3H6N6", "space_group": "P2_1/c", "share_of_atoms": 0.031, "formation_energy_eV_per_atom": -0.23}], "energy_above_that_mixture_meV_per_atom": 300}, "measured": ["Measured at 150 K: a = 7.273 Å, b = 8.871 Å, c = 9.709 Å, α = 81.24°, β = 70.80° and γ = 67.74° (Semeniuc et al., New Journal of Chemistry, 2010; COD 7053363). The relaxed volume is 4.1% smaller. In the measured cell, the relaxed fractional coordinates put every atom but H within 0.11 Å of its measured place, and every H within 0.23 Å. A measured place of H is often rough, above all where it was found with X-rays, which hardly see H and put it too near the atom that it is bonded to."], "notes_on_the_results": {"notes": ["DFT reaches this structure both by itself and after a learned potential has taken the relaxation's first steps. No distortion of lower symmetry was looked for, except any that an order of spins or orbitals brings, so the crystal may be unstable against one.", "The strongest bonds, judged by their lengths, form separate C₁₂H₉O₂N₃S groups, and the shortest contact between those is H–H at 2.22 Å. Between atoms other than H it is C–O at 3.14 Å.", "No moments survive from a start with parallel spins.", "The band gap is indirect, from the zone-boundary point k = (0.5, 0.5, 0.5) to Γ. The least direct gap lies at the zone-boundary point k = (0, 0, 0.5). Here k is in the reciprocal axes of the conventional cell."]}, "run_times": {"relaxation_and_ground_state": ["The learned potential PET-MAD, first guess at the structure, which DFT may not use (54 atoms): 43 s on 4 vCPUs (Intel Xeon).", "r²SCAN+rVV10 single point, 2 runs (54 atoms, 18 k-points, spin-polarised): 17 to 24 s each on 16 vCPUs (Intel Xeon).", "r²SCAN+rVV10 relaxation, 4 runs (54 atoms): from 23 s (12 k-points, 6 steps) to 54 s (18 k-points, 14 steps) on 16 vCPUs (Intel Xeon), summing to 2.3 min.", "r²SCAN+rVV10 single point with band energies, 2 runs (54 atoms, 18 k-points): 33 s (bands at 93 k-points) and 42 s (bands at 52 k-points) on 16 vCPUs (Intel Xeon).", "Together these used 70 vCPU-minutes."]}}